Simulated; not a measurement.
{"formula": "Ca3SiO5", "space_group": "R3m", "property": "relaxed structure and formation energy", "method": {"name": "r²SCAN", "program": "dft", "known_error": "On oxides and halides in our tests, it missed measured formation enthalpies by 0.07 eV per atom and volumes by 1% on average. Its competing phases and elements may have used one too. Put on one zero, their energies agreed within 0.13 meV per atom in nine of ten, but about one magnetic run in fifty ended in another state."}, "notes": ["A learned potential took the relaxation's first steps, and DFT finished it. No distortion of lower symmetry was looked for, except any that an order of spins or orbitals brings, so the crystal may be unstable against one.", "The hull is built from a list of measured and predicted phases of these elements, in the same method. Most of those were relaxed by a learned potential and then loosely by DFT, which in a few left the potential's cell as it was.", "A label such as Ca1 counts that element's sites, in the structure's order.", "The formation energy is relative to fcc Ca, diamond Si and O₂ molecules.", "The relaxed crystal is itself among the listed phases, one from the Materials Project.", "The gap in r²SCAN is typically 20 to 30% too narrow, by our tests."], "structure": {"cell": {"a": 7.028, "c": 25.459}, "sites": [["Ca", "9b", 0.158, 0.842, 0], ["Ca", "9b", 0.1745, 0.8255, 0.5463], ["Ca", "9b", 0.1749, 0.8251, 0.7792], ["Si", "3a", 0, 0, 0.2274], ["Si", "3a", 0, 0, 0.4492], ["Si", "3a", 0, 0, 0.6609], ["O", "3a", 0, 0, 0.0656], ["O", "3a", 0, 0, 0.2909], ["O", "3a", 0, 0, 0.3862], ["O", "3a", 0, 0, 0.5955], ["O", "3a", 0, 0, 0.8141], ["O", "3a", 0, 0, 0.9413], ["O", "9b", 0.1256, 0.8744, 0.6833], ["O", "9b", 0.2061, 0.7939, 0.8747], ["O", "9b", 0.2084, 0.7916, 0.1393]], "relaxed_in": "r²SCAN", "before_relaxation": {"source": "a calculated one from the Materials Project", "space_group": "R3m", "cell": {"a": 7.09, "c": 25.81}, "sites": [["Ca", "9b", 0.158, 0.842, 0], ["Ca", "9b", 0.1748, 0.8252, 0.5462], ["Ca", "9b", 0.1748, 0.8252, 0.7789], ["Si", "3a", 0, 0, 0.227], ["Si", "3a", 0, 0, 0.4481], ["Si", "3a", 0, 0, 0.6608], ["O", "3a", 0, 0, 0.0657], ["O", "3a", 0, 0, 0.2904], ["O", "3a", 0, 0, 0.3852], ["O", "3a", 0, 0, 0.5956], ["O", "3a", 0, 0, 0.8141], ["O", "3a", 0, 0, 0.9413], ["O", "9b", 0.1258, 0.8742, 0.6832], ["O", "9b", 0.206, 0.794, 0.8742], ["O", "9b", 0.2082, 0.7918, 0.1381]]}}, "values": {"formation_energy_eV_per_atom": -3.243, "energy_above_hull_meV_per_atom": 60, "cohesive_energy_eV_per_atom": 6.03, "band_gap_eV": 4.29, "gap_is_direct": true, "least_direct_gap_eV": 4.29, "density_g_per_cm3": 3.13, "volume_Å3_per_atom": 13.45, "magnetic_order": "none", "dimensions_of_bonding": 3, "is_polar": true, "nearest_neighbours_Å": {"Si–O": 1.6, "Ca–O": 2.27}, "neighbours": {"Ca1": "6 O at 2.33 to 2.55 Å [1 more O at 3.24 Å]", "Ca2": "7 O at 2.28 to 2.67 Å [distorted CaO₇ pentagonal bipyramid]", "Ca3": "6 O at 2.27 to 2.51 Å", "Si1, Si2 and Si3": "4 O at 1.60 to 1.66 Å [SiO₄ tetrahedron]", "O1": "6 Ca (3 at 2.27 and 3 at 2.55 Å)", "O2, O3, O4, O7 and O8": "1 Si at 1.60 to 1.66 Å and 3 Ca at 2.28 to 2.52 Å", "O5": "6 Ca (3 at 2.31 and 3 at 2.56 Å)", "O6": "6 Ca (3 at 2.43 and 3 at 2.49 Å)", "O9": "1 Si at 1.63 Å and 4 Ca (2 at 2.39 and 2 at 2.67 Å)"}, "shortest_distances_of_other_pairs_Å": {"Ca–Si": 3.26, "Ca–Ca": 3.27}, "lowest_mixture_of_other_formulas": [{"formula": "Ca2SiO4", "space_group": "Pnma", "share_of_atoms": 0.778, "formation_energy_eV_per_atom": -3.327, "structure_is_from": "the Materials Project"}, {"formula": "CaO", "space_group": "Fm-3m", "share_of_atoms": 0.222, "formation_energy_eV_per_atom": -3.219, "structure_is_from": "the Materials Project"}], "energy_above_that_mixture_meV_per_atom": 60}, "measured": ["Measured: density 3.139 g/cm³ (hatrurite, 298 K).", "Measured: density 3.02 g/cm³ (hatrurite).", "Measured: formation enthalpy -700.6 kcal/mol, or -3.376 eV/atom (hatrurite).", "Measured: formation enthalpy -2929 kJ/mol (hatrurite, 298 K).", "Measured: formation enthalpy -700.6 kcal/mol (hatrurite).", "Measured: volume 13.10 Å³/atom (diffraction)."], "notes_on_the_results": {"notes": ["Through its 6 O, Ca1 shares faces with 2 Ca, edges with 4 Ca, and corners with 4 Ca (Ca–O–Ca 95 to 179°) and 4 Si. Through its 7 O, Ca2 shares faces with 4 Ca, edges with 2 Ca and 1 Si, and corners with 6 Ca and 3 Si. Through its 6 O, Ca3 shares faces with 2 Ca, edges with 4 Ca, and corners with 6 Ca (Ca–O–Ca 106 to 171°) and 4 Si. Through their 4 O, Si1 and Si3 each share corners with 12 Ca. Through its 4 O, Si2 shares edges with 3 Ca, and corners with 9 Ca.", "Another structure of this formula, one from the Materials Project in space group P-1, lies 44 meV per atom below the crystal. That structure has a formation energy of −3.287 eV per atom and 13.4 Å³ per atom, and is listed with 162 atoms in its primitive cell. On its own mesh of k-points, that structure's gap is 4.3 eV in r²SCAN.", "No moments survive from a start with parallel spins.", "The band gap is direct, at Γ."]}, "run_times": {"relaxation_and_ground_state": ["r²SCAN single point (27 atoms, 25 k-points, spin-polarised): 23 s on 4 vCPUs (AMD EPYC).", "r²SCAN single point (27 atoms, 128 k-points): 12 s on 16 vCPUs (AMD EPYC).", "r²SCAN relaxation (27 atoms, 25 k-points, 5 steps): 9 s on 16 vCPUs (AMD EPYC).", "r²SCAN single point with band energies (27 atoms, 36 k-points, bands at 39 k-points): 17 s on 16 vCPUs (AMD EPYC).", "r²SCAN single point with band energies (27 atoms, 36 k-points, bands at 3 k-points): 17 s on 4 vCPUs (AMD EPYC).", "Together these used 13 vCPU-minutes."]}}